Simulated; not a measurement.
{"formula": "MnFe2O4", "space_group": "Fd-3m", "property": "the elastic constants, and the bulk, shear and Young's moduli", "method": {"name": "small strains, starting from the crystal as relaxed in RPBE", "program": "our DFT code", "run_in": "RPBE", "as_run": ["Our DFT code strained the relaxed crystal, in RPBE."], "in_general": "The cell is strained slightly along each independent direction, its atoms are relaxed, and the elastic constants are read from the stresses, in the ground state's own method and magnetic order. The moduli are Hill's means for a dense polycrystal at 0 K. They say how a perfect crystal gives at first, and nothing of when it yields or breaks. Our DFT code, VASP or ABINIT gives the forces and stresses, and our own scripts fit the constants to them. Outside our DFT code they also relax the atoms, and they correct VASP's stress for its cutoff.", "caveats": ["The ground state's runs didn't search the filling of the open d or f shell, so a state of lower energy, perhaps with a gap, may have been missed.", "It is calculated as a normal spinel, with all the Mn on the tetrahedral sites. Real samples are partly inverted."]}, "notes": ["Our DFT code strained the relaxed crystal, in RPBE."], "structure": {"origin_choice": 2, "cell": {"a": 8.558}, "sites": [["Mn", "8a", 0.125, 0.125, 0.125], ["Fe", "16d", 0.5, 0.5, 0.5], ["O", "32e", 0.2563, 0.2563, 0.2563]], "relaxed_in": "RPBE", "starting_structure": "a measured one from the Crystallography Open Database"}, "values": {"bulk_modulus_in_GPa": 139, "shear_modulus_in_GPa": 51, "Young's_modulus_in_GPa": 137}, "notes_on_the_results": {"notes": ["Elastic constants in GPa (atoms relaxed under strains of about 2%): C₁₁ = 184, C₁₂ = 116, C₄₄ = 67.6.", "A polycrystal, by Hill's mean: bulk modulus 139 GPa, shear modulus 51.3 GPa, Young's modulus 137 GPa, Poisson's ratio 0.34."]}, "run_times": {"this_calculation": ["Our DFT code, RPBE relaxation in a fixed cell for the elastic constants, 3 runs (14 atoms, 11×11×11 k-mesh, spin-polarised): from 7 s (1 step) to 93 s (5 steps) on 16 vCPUs (AMD EPYC), summing to 3.2 min."]}}